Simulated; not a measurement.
{"series": "The resistivity of foreign atoms on the Ni site 4e of Ni5Al3", "what_changes": "the foreign element", "about": "These values are gathered from the members' own records, and the series may have further members that aren't given here. A pair of members is compared in the methods that have both. The methods disagree on it if two put it in opposite orders, each by more than any stated margin, and it's otherwise too close to tell if one is within that margin. Signs are counted likewise. A percentage is null where the mean size is within the margin. Agreement between methods doesn't show that they're right.", "quantities": [{"quantity": "the added resistivity in the dilute limit, in µΩ·cm per at.%, as a mean over directions", "methods_and_checks": ["The cold residual resistivity of a lone relaxed defect, by plane-wave PAW DFT, with no spin–orbit coupling. This method passed its lab check on elemental metals. The main method differed from the measured residual resistivities of 67 solutes and vacancies, in 12 elemental metals, by 30% on average, where our limit for passing is 35%. The 6 vacancies were off by a factor of 1.6 on average (5 too high), and the 12 solutes in cobalt by a factor of 1.6 on average (11 too low). The worst was a magnetic solute, too low by a factor of 4.9 in r²SCAN, but within a quarter in three other functionals. The main method differed from 6 less certain values, among them Ru's only two, by a factor of 2.3 on average. We found no measurement for Rh, Ir or a compound."], "members": [{"member": "N bound to a vacancy on the Ni site 4e", "r²SCAN": 39.3, "PBEsol": 37.5, "RPBE": 37.7, "LAK": 41.4}, {"member": "O bound to a vacancy on the Ni site 4e", "r²SCAN": 31.2, "PBEsol": 29.6, "RPBE": 29.9, "LAK": 33.4}, {"member": "Cl", "r²SCAN": 44.7, "PBEsol": 43.9, "RPBE": 43.4, "LAK": 45.7}], "agreement": {"margin": 0.1, "all methods": {"on_each_member's_sign": {"agree": 3, "disagree": 0}, "on_each_pair's_order": {"agree": 3, "disagree": 0}}, "PBEsol against r²SCAN": {"on_each_member's_sign": {"agree": 3, "disagree": 0}, "on_each_pair's_order": {"agree": 3, "disagree": 0}, "mean_difference": -1.4, "mean_absolute_difference_as_percent_of_the_mean_size": 3.6, "mean_absolute_difference_in_changes_between_members_as_percent_of_their_mean_size": 7.4}, "RPBE against r²SCAN": {"on_each_member's_sign": {"agree": 3, "disagree": 0}, "on_each_pair's_order": {"agree": 3, "disagree": 0}, "mean_difference": -1.4, "mean_absolute_difference_as_percent_of_the_mean_size": 3.6, "mean_absolute_difference_in_changes_between_members_as_percent_of_their_mean_size": 2.2}, "LAK against r²SCAN": {"on_each_member's_sign": {"agree": 3, "disagree": 0}, "on_each_pair's_order": {"agree": 3, "disagree": 0}, "mean_difference": 1.77, "mean_absolute_difference_as_percent_of_the_mean_size": 4.6, "mean_absolute_difference_in_changes_between_members_as_percent_of_their_mean_size": 8.9}}}]}